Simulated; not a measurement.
{"formula": "KPuO2", "space_group": "R-3m", "property": "magnetic ground state among collinear orders", "method": {"name": "r²SCAN+U (U = 1 eV on Pu)", "program": "dft", "known_error": "Our tests don't give its error for the magnetic order of a compound of Np or Pu, and it can choose the wrong order, or give one to a crystal that really has none."}, "notes": ["The moments are spins alone, and a site's is that within a sphere whose radius is about 0.4 of its atom's shortest bond.", "The values with spin–orbit coupling rest on a further run, with no atom moved and the spins started along c. All the others leave it out. A small change in an actinide's spin doesn't show that the coupling matters little.", "The moments on plutonium are the spins alone, without the orbital moment, which opposes the spin and is usually as large or larger. The real moments on plutonium, and their order, may be quite different, or they may vanish. With five 5f electrons plutonium's real moment is about 1 μB at most, and with six it is zero, so a larger spin here doesn't mean a larger real moment.", "With spin–orbit coupling a gap in r²SCAN+U is usually too narrow, so it needn't be nearer the real one than the gap without.", "The nearest spins form triangles, whose three spins can't all be opposed. So a non-collinear order, which this search leaves out, may be lower."], "caution": "Some of these results are doubtful; see the notes after them.", "structure": {"cell": {"a": 3.61, "c": 18.593}, "sites": [["K", "3a", 0, 0, 0], ["Pu", "3b", 0, 0, 0.5], ["O", "6c", 0, 0, 0.2304]], "relaxed_in": "r²SCAN+U (U = 1 eV on Pu)", "starting_structure": "a calculated one from the Alexandria database"}, "values": {"magnetic_order": "antiferromagnetic", "kind_of_order_is_decided_in_this_method": true, "net_moment_μB_per_formula_unit": 0.0, "site_moments_μB": {"Pu": [4.41, -4.41]}, "with_spin_orbit": {"sizes_of_spin_moments_μB": {"Pu": 4.24}}, "without_it_on_the_same_k_points": {"sizes_of_spin_moments_μB": {"Pu": 4.41}}, "list_of_orders": [{"order": "the ground state's order (spins opposed in none of the Pu–Pu pairs at 3.59 Å, all at 3.62 Å, all at 6.53 Å and none at 6.56 Å)", "energy_meV_per_magnetic_atom": -3.7}, {"order": "spins opposed in none of the Pu–Pu pairs at 3.59 Å, all at 3.62 Å, none at 6.53 Å and all at 6.56 Å", "energy_meV_per_magnetic_atom": -3.7}, {"order": "spins opposed in none of the Pu–Pu pairs at 3.59 Å, half at 3.62 Å, half at 6.53 Å and none at 6.56 Å", "energy_meV_per_magnetic_atom": -2.7}, {"order": "spins opposed in all of the Pu–Pu pairs at 3.59 Å, half at 3.62 Å, half at 6.53 Å and all at 6.56 Å", "energy_meV_per_magnetic_atom": -1.2}, {"order": "parallel spins", "energy_meV_per_magnetic_atom": 0}]}, "ground_state": {"method": "r²SCAN+U", "program": "dft", "energy_above_hull_meV_per_atom": 0}, "notes_on_the_results": {"notes": ["By their coarse meshes of k-points, the list's energies can be several meV off.", "Spins are opposed in 2/3 of the Pu–Pu pairs at 3.61 Å. The spins form alternating (012) layers, 3.0 Å apart.", "This is the lowest state found from nine collinear starts. The list's distances and energies, per Pu, are from rougher runs with fewer k-points, on the structure relaxed from parallel spins. With the two compared states relaxed and with the full k-points, this state lies 3.8 meV per Pu below parallel spins. The list leaves out further states, from −1.1 up.", "An order of the f orbitals strains the crystal by up to 0.8%, which is averaged out in the structure that is given. Before that averaging, Pu has 6 O (4 at 2.39 and 2 at 2.42 Å).", "The electrons with a U may settle in several states, and this is the lowest that a search found in this cell. The orbitals with a U have less symmetry than the starting structure, and the atoms were free to follow."]}}